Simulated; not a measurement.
{"series": "The size of Be on a site of Ti in metals", "what_changes": "the host", "about": "These values are gathered from the members' own records, and the series may have further members that aren't given here. A pair of members is compared in the methods that have both. The methods disagree on it if two put it in opposite orders, each by more than any stated margin, and it's otherwise too close to tell if one is within that margin. Signs are counted likewise. A percentage is null where the mean size is within the margin. Agreement between methods doesn't show that they're right.", "quantities": [{"quantity": "the relaxation volume, in Å³", "methods_and_checks": ["Plane-wave PAW DFT, from supercells' stresses, with each method on its own lattice. On about 4×4×4 k-points the main method (PBEsol, or RPBE in Fe, Co and Ni) missed 63 measured volumes of solutes and vacancies in elemental metals by just over 25% of their mean size on average, with every clear sign right, which narrowly fails a mark that was set beforehand. It was worst in iron and for both vacancies that were checked, whose contractions came out about twice the measured ones. No compound was checked. The series' departures from straight lines depend on the k-mesh, and are unsure."], "members": [{"member": "C54 TiSi2", "PBEsol": -2.7, "r²SCAN": -2.3, "RPBE": -2.4}, {"member": "rock-salt TiC", "PBEsol": -1.6, "r²SCAN": -1.2, "RPBE": -1.3}, {"member": "rock-salt TiN", "PBEsol": -3.1, "r²SCAN": -2.7, "RPBE": -2.7}], "agreement": {"margin": 0.7, "all methods": {"on_each_member's_sign": {"agree": 3, "disagree": 0}, "on_each_pair's_order": {"agree": 2, "disagree": 0, "too_close_to_tell": 1}}, "r²SCAN against PBEsol": {"on_each_member's_sign": {"agree": 3, "disagree": 0}, "on_each_pair's_order": {"agree": 2, "disagree": 0, "too_close_to_tell": 1}, "mean_difference": 0.4, "mean_absolute_difference_as_percent_of_the_mean_size": 16.2, "mean_absolute_difference_in_changes_between_members_as_percent_of_their_mean_size": 0.0}, "RPBE against PBEsol": {"on_each_member's_sign": {"agree": 3, "disagree": 0}, "on_each_pair's_order": {"agree": 2, "disagree": 0, "too_close_to_tell": 1}, "mean_difference": 0.333, "mean_absolute_difference_as_percent_of_the_mean_size": 13.5, "mean_absolute_difference_in_changes_between_members_as_percent_of_their_mean_size": 6.7}}}]}